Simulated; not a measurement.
{"subject": "Diffusion of one Ge adatom on bare RuAl(110)", "series": ["Adatoms on bare RuAl(110), in which the adatom changes", "Ge adatoms on bare faces of compounds and semiconductors, in which the substrate changes"], "substrate": "The cell has Al₃₂Ru₃₂ and one adatom, in 11.91 × 10.31 Å at 125°, and is 21.8 Å high. The slab was cut from the bulk crystal, with 4 atomic layers. The lowest 2 are held at the bulk's places. Its lattice constants are r²SCAN+rVV10's. In r²SCAN+rVV10 this slab is slightly lower with weak magnetic moments, which may be an artefact of the functional. The clean slab was relaxed in each semilocal method, also from one random shake, which found nothing lower by over 0.02 eV.", "method": {"rev-vdW-DF2": "Plane-wave PAW in the DFT code, with a cutoff of 420 eV (the middle of a smooth one), 3 × 3 k-points centred on Γ, Gaussian smearing of 0.15 eV extrapolated to zero, and a dipole correction. Sites and saddles were run without spin, unless a test of each found a lower magnetic state. Each site and saddle is converged to 0.03 eV/Å on DFT's own forces, and each saddle's DFT curvature along its path is negative or nearly zero, unless a doubt says otherwise. Forces had an SCF tolerance of 1e-6 eV an atom, which is looser than the default. Each energy had the default, and the program's search for lower electronic states. In a magnetic slab that search keeps the order of the slab's moments.", "r²SCAN+rVV10": "Converged in the same way in the same cell, with a cutoff of 450 eV. Its points began at rev-vdW-DF2's, and it had no search of its own for other sites or paths.", "RPBE": "Converged in the same way in the same cell, with a cutoff of 420 eV. Its points began at rev-vdW-DF2's, and it had no search of its own for other sites or paths.", "search": "The learned potential PET-MAD-S v1.6.0 and then PET-OMat-S v1.0.0, corrected to this case's 26 rev-vdW-DF2 points, proposed the structures. From 9 unlike places it found 2 sites and traced 3 paths between sites. Exchange with the surface's atoms isn't covered. Every energy here is DFT's, but which sites a saddle joins, and the stability of each point in other directions, rest on that corrected potential.", "left_out": "The energies have no zero-point or thermal part, and no spin–orbit coupling. The cell is neutral, and the surface has no defects but those named."}, "known_errors": ["Against 87 measured barriers on flat faces, mostly of metals, r²SCAN+rVV10's median error is 26% (0.08 eV), more often too high than too low, which misses our mark of 20%. Between cases that share an adatom or a substrate and differ by over 0.1 eV, it has the right order in 169 of 186 pairs, with a mean error of 47% of the mean difference. The measurements have errors too, and those of different laboratories sometimes differ severalfold. Only 9 of them aren't on metals (Ge(001), Si(001), TiO2(110), graphene), and there the median error is 31% (0.09 eV), or 26% in PBEsol.", "Against 26 measured adsorption energies of metal atoms, nearly all on metals, r²SCAN+rVV10's median error is 26% (0.53 eV; always guessing the measured median gives 15%), and it binds too strongly in 21. That misses our mark of 10%.", "A harder search from other starts, begun on another potential, was made for 19 random cases of this sort (4 slower ones, on the less symmetric faces above all, had not ended, and may do worse). It changed 1 of 18 barriers by over 0.03 eV (+0.12 eV), and 3 more had a value in only one of the searches. Rearranged structures are only met by chance, and it met one over 0.1 eV below the usual search's lowest in 4 of those cases. In one its lowest site was 0.1 eV (3%) lower.", "Thicker or wider slabs of this sort weren't tried with an adatom."], "meanings": "An adsorption energy is from the clean slab and the free atom, and is negative where the atom binds. A barrier for hopping is the highest saddle on the lowest route that was found from the adatom's lowest site to a copy of it, less that site's energy. A structure counts as rearranged, and not as a site, if an atom of the slab has left its place, or if the adatom lies over 2 Å below where it would touch the slab from above (by covalent radii).", "doubts": ["Some of these results are doubtful; see the notes after them."], "energies_eV": {"barrier for hopping, in the easiest direction": {"rev-vdW-DF2": 0.945, "r²SCAN+rVV10": 1.069, "RPBE": 0.884}, "barrier for hopping, in any other direction": {"rev-vdW-DF2": 0.955, "r²SCAN+rVV10": 1.076, "RPBE": 0.893}, "adsorption energy": {"rev-vdW-DF2": -5.038, "r²SCAN+rVV10": -5.28, "RPBE": -4.439}}, "agreement_between_methods": ["The barrier for hopping spans 0.185 eV among these 3 methods, or 19% of their mean size.", "The adsorption energy spans 0.841 eV among these 3 methods, or 17% of their mean size.", "They agree on the sign of each energy that more than one of them gives."], "rates_per_second": {"about": "At 25, 100, 250 and 400 °C, for crossing one copy of that saddle from the site that its barrier counts from, by transition-state theory with no tunnelling or recrossing. Every method takes rev-vdW-DF2's prefactors, which treat the adatom alone, on a held slab, as a quantum harmonic oscillator. The prefactors haven't been checked against measurements, and an error of 0.1 eV in a barrier changes a rate 49-fold at 25 °C and 5.6-fold at 400 °C.", "hopping, in the easiest direction": {"prefactor": "7.8e12, 7.7e12, 7.7e12, 7.6e12 (assumed to be that for hopping in any other direction, so these rates may be tenfold off or more)", "rev-vdW-DF2": "8.3e-4, 1.3e0, 6.0e3, 6.4e5", "r²SCAN+rVV10": "6.6e-6, 2.8e-2, 3.9e2, 7.6e4", "RPBE": "8.9e-3, 8.9e0, 2.3e4, 1.8e6", "fastest_over_slowest": "1.3e3, 3.2e2, 61, 24"}, "hopping, in any other direction": {"prefactor": "7.8e12, 7.7e12, 7.7e12, 7.6e12 (from vibrations of 2.6, 4.3 and 6.1 THz at the site, and 1.5 and 6.3 THz across the saddle)", "rev-vdW-DF2": "5.6e-4, 9.7e-1, 4.8e3, 5.4e5", "r²SCAN+rVV10": "5.0e-6, 2.3e-2, 3.3e2, 6.7e4", "RPBE": "6.2e-3, 6.7e0, 1.9e4, 1.6e6", "fastest_over_slowest": "1.2e3, 3.0e2, 58, 23"}}, "routes_in_rev-vdW-DF2": {"barrier for hopping, in the easiest direction": "The route runs along [001]. On the corrected potential the route has 1 move, of 3.0 Å, and advances by (3.0, 0.0) Å.", "barrier for hopping, in any other direction": "The route runs across [001]. On the corrected potential the route has 2 moves, of 2.6 and 2.6 Å, and advances by (0.0, -4.2) Å."}, "sites_and_saddles_in_rev-vdW-DF2": {"lowest site": {"nearest_neighbours_A": "2 Ru at 2.39", "height_over_the_clean_slab's_outermost_atom_A": 1.85, "most_displaced_atom_of_the_slab": "Ru, by 0.10 Å", "adatom's_Bader_charge_e": 0.07, "adatom's_Hirshfeld_moment_muB": 0.0, "change_in_the_work_function_eV": -0.05, "atoms_around_the_adatom_A": "Ge 0.00 0.00 0.00; Ru 1.56 0.00 -1.82; Ru -1.56 0.00 -1.82; Al 0.00 2.12 -1.89; Al 0.00 -2.12 -1.89; Al 0.00 0.00 -3.94; Al 2.98 -2.13 -1.84; Al 2.98 2.13 -1.84; Al -2.98 -2.13 -1.84; Al -2.98 2.13 -1.84"}, "saddle of the hop in the easiest direction": {"energy_over_the_lowest_site_eV": 0.945, "nearest_neighbours_A": "1 Ru at 2.26", "height_over_the_clean_slab's_outermost_atom_A": 2.27, "most_displaced_atom_of_the_slab": "Ru, by 0.04 Å", "adatom's_Bader_charge_e": 0.3, "adatom's_Hirshfeld_moment_muB": 0.0, "change_in_the_work_function_eV": -0.22, "adatom's_rough_share_of_the_motion_along_the_path": 0.94, "atoms_around_the_adatom_A": "Ge 0.00 0.00 0.00; Ru 0.00 0.02 -2.26; Al -1.50 -2.09 -2.27; Al 1.50 -2.09 -2.27; Al 1.50 2.13 -2.27; Al -1.50 2.13 -2.27; Ru -2.99 0.02 -2.30; Ru 2.99 0.02 -2.30"}, "saddle of the hop in another direction": {"energy_over_the_lowest_site_eV": 0.955, "nearest_neighbours_A": "1 Ru at 2.34", "height_over_the_clean_slab's_outermost_atom_A": 2.09, "most_displaced_atom_of_the_slab": "Ru, by 0.09 Å", "adatom's_Bader_charge_e": 0.07, "adatom's_Hirshfeld_moment_muB": 0.0, "change_in_the_work_function_eV": -0.02, "adatom's_rough_share_of_the_motion_along_the_path": 0.94, "atoms_around_the_adatom_A": "Ge 0.00 0.00 0.00; Ru 0.18 -1.11 -2.05; Al -1.39 1.01 -2.13; Al 1.68 1.01 -2.10; Ru -2.85 -1.13 -2.12; Ru 0.15 3.08 -2.12; Ru 3.13 -1.14 -2.13; Al -1.33 -3.21 -2.09; Al 1.63 -3.23 -2.09"}}, "clean_surface": {"work_function_eV": {"rev-vdW-DF2": 4.91, "r²SCAN+rVV10": 4.83, "RPBE": 4.59}, "top_layer's_d_band_centre_from_the_Fermi_level_eV": {"rev-vdW-DF2": {"Ru": -0.86}}, "largest_Hirshfeld_moment_of_an_atom_muB": {"rev-vdW-DF2": 0.0, "r²SCAN+rVV10": 0.32, "RPBE": 0.0}}, "free_atom": {"moment_muB": {"rev-vdW-DF2": 2.0, "r²SCAN+rVV10": 2.0, "RPBE": 2.0}}, "notes_on_the_results": {"doubts": ["For the saddle of the hop in the easiest direction, the program warned in r²SCAN+rVV10 that a lower magnetic order may exist.", "The clean slab is magnetic in r²SCAN+rVV10 (up to 0.32 μB on an atom), but not in rev-vdW-DF2 and RPBE. That magnetism may be an error of the functional, which its values then carry."]}, "run_times": ["r²SCAN+rVV10 relaxation of a clean slab (64 atoms): 1,254 s on 16 vCPUs (AMD EPYC).", "rev-vdW-DF2 relaxation of a clean slab, 2 runs (64 atoms): 90 to 283 s each on 16 vCPUs (AMD EPYC).", "search for sites and paths on the learned potential PET-MAD-S v1.6.0 (65 atoms): 108 s on 8 vCPUs (AMD EPYC).", "rev-vdW-DF2 single points that steer the search in the DFT code, 3 runs (65 atoms): 10 to 19 s each on one H100.", "search for sites and paths on the learned potential PET-OMat-S v1.0.0, corrected to the DFT points so far, 4 runs (65 atoms): 72 to 147 s each on 8 vCPUs (Intel Xeon).", "rev-vdW-DF2 points that settle a minimum, and its search for lower states, in the DFT code (65 atoms): 29 s on one H100.", "rev-vdW-DF2 points that settle a saddle, and its search for lower states, in the DFT code, 3 runs (65 atoms): 33 to 49 s each on one H100.", "rev-vdW-DF2 single point of a clean slab, with the search for lower states, in the DFT code (64 atoms): 183 s on 16 vCPUs (AMD EPYC).", "rev-vdW-DF2 states of a free atom in the DFT code (1 atoms): 137 s on 8 vCPUs (AMD EPYC 9755).", "rev-vdW-DF2 single points for the adatom's vibrations in the DFT code, 3 runs (65 atoms): 18 to 19 s each on one H100.", "r²SCAN+rVV10 single point of a clean slab, with the search for lower states, in the DFT code (64 atoms): 363 s on 16 vCPUs (AMD EPYC).", "r²SCAN+rVV10 states of a free atom in the DFT code (1 atoms): 199 s on 8 vCPUs (Intel Xeon).", "r²SCAN+rVV10 points that settle a minimum, and its search for lower states, in the DFT code (65 atoms): 56 s on one H100.", "r²SCAN+rVV10 points that settle a saddle, and its search for lower states, in the DFT code, 2 runs (65 atoms): 34 to 43 s each on one H100.", "RPBE relaxation of a clean slab, 2 runs (64 atoms): 79 to 199 s each on 16 vCPUs (AMD EPYC).", "RPBE single point of a clean slab, with the search for lower states, in the DFT code (64 atoms): 186 s on 16 vCPUs (AMD EPYC).", "RPBE states of a free atom in the DFT code (1 atoms): 73 s on 8 vCPUs (AMD EPYC 9755).", "RPBE points that settle a minimum, and its search for lower states, in the DFT code (65 atoms): 22 s on one H100.", "RPBE points that settle a saddle, and its search for lower states, in the DFT code, 2 runs (65 atoms): 27 to 29 s each on one H100."]}